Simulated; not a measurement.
{"formula": "K2Al2As2O7", "space_group": "P-3m1", "property": "band gap", "method": {"name": "HSE06, without phonons or spin–orbit coupling, but for the values that name the coupling", "program": "dft", "known_error": "In our tests on crystals other than halides to which it gave 4 to 6 eV, HSE06 missed 14 measured band gaps by 0.4 eV on average, nearly always too narrow, and 28 edges of absorption by as much, either way."}, "notes": ["HSE06's band edges were sought on its k-mesh, at points where the ground state's bands lie at or near their edges, and where its own levels pointed to a narrower gap. So a place that symmetry doesn't fix is usually taken from those bands, and is only rough.", "Coordinates of k are in the reciprocal axes of the conventional cell."], "caution": "The crystal's structure or ground state is in some doubt; see the notes after the results.", "structure": {"cell": {"a": 5.469, "c": 8.164}, "sites": [["K", "2d", "1/3", "2/3", 0.4058], ["Al", "2c", 0, 0, 0.2073], ["As", "2d", "1/3", "2/3", 0.8231], ["O", "1a", 0, 0, 0], ["O", "6i", 0.1732, 0.8268, 0.7092]], "relaxed_in": "r²SCAN", "starting_structure": "a calculated one, made by putting other elements into a structure from the Materials Project or the Crystallography Open Database and relaxing it with the learned potential PET-OMat"}, "values": {"band_gap_eV": 5.66, "gap_type": "indirect", "valence_top_at": "near k = (0.2, 0.2, 0)", "conduction_bottom_at": "K", "least_direct_gap_eV": 5.73, "least_direct_gap_at": "near k = (0.31, 0.31, 0)", "band_gap_with_spin_orbit_eV": 5.66}, "ground_state": {"method": "r²SCAN", "program": "dft", "energy_above_hull_meV_per_atom": 0, "band_gap_eV": 4.81, "magnetic_order": "none"}, "notes_on_the_results": {"notes": ["Spin–orbit coupling doesn't change the gap in r²SCAN on this structure, and so is taken not to change HSE06's.", "The remaining notes are on the crystal's structure and ground state.", "Learned potentials relaxed some other structures of this formula and put them higher, and DFT didn't calculate them, so one may still be lower."]}, "run_times": {"this_property": ["HSE06 single point with band energies (13 atoms, 36 k-points, bands at 5 k-points): 17 s on 16 vCPUs (AMD EPYC).", "r²SCAN+SOC single point with band energies (13 atoms, 75 k-points, with a search for the band edges over many further k-points): 8 s on 16 vCPUs (AMD EPYC).", "Together these used 6.7 vCPU-minutes.", "Of these, the runs added for a study of the band edges with spin–orbit coupling (methods run: r²SCAN+SOC) used 2.1 vCPU-minutes.", "A calculation may also rest on runs that weren't added for it."]}}